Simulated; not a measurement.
{"formula": "Co2MnSi", "space_group": "Fm-3m", "property": "phonon-limited electrical resistivity", "method": {"name": "Harmonic phonons and their coupling to each spin's electrons by linear response in PBEsol, without spin–orbit coupling, and then the Boltzmann equation with the spins held in the ground state's order, whose result our own script scales to the converged plasma energies", "program": "dft", "known_error": "It leaves out magnons and disorder of the spins, and in our tests it gave 0.24 to 0.79 times the measured resistivities of seven magnets that are ordered at 300 K, and Fe's current a polarisation of 21%, against 77% measured in a film (arXiv:2412.20531)."}, "notes": ["The mesh of phonons stands for a supercell 12 Å wide.", "The current is shared between the spins by Ziman's formula, as if only phonons scattered, and no collision flipped a spin.", "Magnons and disorder of the spins are left out. They add to the resistivity and mix the two spins' currents, the more so the nearer the ordering temperature is, which isn't calculated here.", "A magnet's phonons are interpolated plainly, with no correction from the mesh for the Fermi surface, which can put λ a fifth or more off.", "These numbers are for spins that are held in order, which can itself make directions differ. If the real crystal orders only below 300 K, or not at all, then at 300 K its current isn't polarised, and any disordered moments may scatter more than the phonons do.", "It's in PBEsol since the DFT code's linear response in r²SCAN doesn't take magnets.", "The remaining notes are on the crystal's structure and ground state.", "r²SCAN can give a metal moments that are too large, or that the real one lacks, and can choose the wrong order."], "caution": "Some of these results are doubtful; see the notes after them.", "structure": {"cell": {"a": 5.584}, "sites": [["Co", "8c", 0.25, 0.25, 0.25], ["Mn", "4a", 0, 0, 0], ["Si", "4b", 0.5, 0.5, 0.5]], "relaxed_in": "r²SCAN", "starting_structure": "a calculated one from the Materials Project"}, "values": {"resistivity_300K_microohm_cm": 11, "current_weighted_mean_free_path_300K_nm": 13, "currents_spin_polarisation_towards_the_majority_percent": 100, "carriers_by_spin": {"majority": {"plasma_energy_eV": 4.6, "states_at_fermi_level_per_eV_per_atom": 0.3, "electron_phonon_coupling_lambda": 0.21, "transport_electron_phonon_coupling": 0.22}, "minority": {"has_next_to_no_states_at_fermi_level": true}}}, "measured": ["The measured Curie temperature is 985 K (quoted by Singh et al., arXiv:cond-mat/0311316, 2003).", "Measured: resistivity 21.7 μΩ cm (full-Heusler, 300 K, given as conductivity)."], "ground_state": {"method": "r²SCAN", "program": "dft", "energy_above_hull_meV_per_atom": 0, "magnetic_order": "ferromagnetic"}, "notes_on_the_results": {"notes": ["The values aren't for the structure given, but for the one to which it relaxes again in PBEsol, where its volume is 1.3% smaller. The moments within its atoms' spheres are 5% smaller than the ground state's, and its net moment is 5.00 μB per formula unit, against the ground state's 5.00.", "Any mean free path isn't scaled to the converged plasma energies, and its convergence wasn't checked. With an eighth of the points on the mesh for the Fermi surface, the resistivity differs by 2%. For any spin that carries much of the current, the full mesh's density of states is within 3% of the converged one. The phonons' own mesh wasn't refined. The phonons were calculated directly at none of the wavevectors that would double the primitive cell, so an instability there could be missed."]}, "run_times": {"this_property": ["PBEsol single point (4 atoms, 6×6×6 k-mesh, spin-polarised): 2 s on 4 vCPUs (AMD EPYC).", "PBEsol relaxation, 2 runs (4 atoms, spin-polarised): 11 s (1,024 k-points, 5 steps) and 22 s (17×17×17 k-mesh, 4 steps) on 4 vCPUs (AMD EPYC).", "PBEsol DFPT electron–phonon coupling with its ground state and Boltzmann resistivity (4 atoms, 9×9×9 k-mesh, 3×3×3 q-mesh, 26×26×26 fine k- and q-mesh, spin-polarised): 4.2 min on 16 vCPUs (AMD EPYC).", "Together these used 69 vCPU-minutes."]}}